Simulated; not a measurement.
{"formula": "Ba6GeP2", "space_group": "C2/m", "property": "orbital make-up of the electronic states", "method": {"name": "r²SCAN+rVV10, with Löwdin's projections of the states", "program": "our DFT code", "known_error": "In our tests on 61 crystals, our DFT code and VASP agreed within 0.05 eV on a centre and 1 point on a share nine times in ten, but another choice of orbitals often changes a share by 10 to 60% of itself, and typically moves a centre by 0.1 eV, or by 0.3 for an early metal's d and 0.7 for a metal's p."}, "notes": ["Our DFT code projects the states on free atoms' orbitals, made orthogonal by Löwdin's method, and our own script averages over energy, so counts and shares are approximate.", "A shell's centre is the mean energy of the middle 80% of its filled states, over all its element's atoms, and its marks are the means around their 10% and 90% points. Its count includes its share of the bonds, so a formally empty shell has one too.", "Energies are from the valence-band top, and states are counted down to −17 eV. A shell may have gaps between its marks, so its centre is a mean and needn't be a level. Weight in a distant band can pull a mark far out, and the centre too.", "The shares of the highest filled and the lowest empty state are means over any states that are degenerate with them. Those within 0.3 eV can differ, since a flatter band nearby can outweigh that state.", "The rest of the states lies in shells that aren't named, such as most elements' outer s, or in no orbital, as between the atoms. Most metals' empty p shells aren't projected on, so their neighbours' counts and shares take in part of that weight.", "The empty d shell of Ba is projected on for the shares, and not for the counts.", "The d shell of Ba is wide enough to take in part of the neighbours' states, so its weight in the filled states can be too high.", "These states are calculated without spin–orbit coupling, which would split Ba 5p.", "The remaining notes are on the crystal's structure and ground state.", "r²SCAN+rVV10 can choose the wrong magnetic order, or give one to a crystal that really has none."], "structure": {"cell": {"a": 16.089, "b": 5.956, "c": 10.754, "beta": 125.06}, "sites": [["Ba", "4i", 0.0414, 0, 0.7196], ["Ba", "4i", 0.2502, 0, 0.3593], ["Ba", "4i", 0.3611, 0, 0.926], ["Ge", "2a", 0, 0, 0], ["P", "4i", 0.1744, 0, 0.5831]], "relaxed_in": "r²SCAN+rVV10", "starting_structure": "a calculated one from the Alexandria database"}, "values": {"filled_shells": {"Ba 5p": {"electrons_per_atom": 6.0, "centre_eV": -14.03, "lower_mark_eV": -14.5, "upper_mark_eV": -13.6}, "Ge 4s": {"electrons_per_atom": 1.8, "centre_eV": -6.99, "lower_mark_eV": -7.1, "upper_mark_eV": -6.7}, "Ge 4p": {"electrons_per_atom": 4.3, "centre_eV": -0.75, "lower_mark_eV": -1.6, "upper_mark_eV": -0.3}, "P 3p": {"electrons_per_atom": 5.0, "centre_eV": -1.66, "lower_mark_eV": -2.4, "upper_mark_eV": -1.0}}, "shares_within_0.3_eV_of_the_valence_band_top_percent": {"Ba 5d": 55, "Ge 4p": 17, "P 3p": 6, "the rest": 22}, "shares_within_0.3_eV_of_the_conduction_band_bottom_percent": {"Ba 5d": 72, "Ge 4p": 4, "P 3p": 3, "the rest": 20}, "shares_of_the_highest_filled_state_percent": {"Ba 5d": 51, "Ge 4p": 18, "P 3p": 6, "the rest": 25}, "shares_of_the_lowest_empty_state_percent": {"Ba 5d": 63, "P 3p": 3, "Ge 4p": 3, "Ge 4s": 1, "the rest": 30}}, "ground_state": {"method": "r²SCAN+rVV10", "program": "our DFT code", "energy_above_hull_meV_per_atom": 105, "magnetic_order": "antiferromagnetic"}, "notes_on_the_results": {"notes": ["The highest energy at which Ba 5p holds most of the states is −13.54 eV, and the next band begins 4.40 eV above that.", "The remaining notes are on the crystal's structure and ground state.", "Each spin is spread over several atoms or lies between them. The spin density's absolute value adds up to 1.54 μB per formula unit, and the moments within atomic spheres, without their signs, to 0.14. The state that counts as parallel spins has a net moment of 1.86 μB per formula unit."]}, "run_times": {"this_property": ["Our DFT code, r²SCAN+rVV10 single point with density of states, 2 runs (9 atoms, 6×6×6 k-mesh, 11×11×11 k-mesh for the density of states, spin-polarised): 8.7 to 11 min each on 16 vCPUs (Intel Xeon).", "Of these, the runs added for the analysis of the shells (methods run: r²SCAN+rVV10) used 3.0 vCPU-hours.", "A calculation may also rest on runs that weren't added for it."]}}